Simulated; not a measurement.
{"formula": "Ba4RhAu", "space_group": "C2/c", "property": "orbital make-up of the electronic states", "method": {"name": "r²SCAN+rVV10, with Löwdin's projections of the states", "program": "our DFT code", "known_error": "In our tests on 61 crystals, our DFT code and VASP agreed within 0.05 eV on a centre and 1 point on a share nine times in ten, but another choice of orbitals often changes a share by 10 to 60% of itself, and typically moves a centre by 0.1 eV, or by 0.3 for an early metal's d and 0.7 for a metal's p."}, "notes": ["Our DFT code projects the states on free atoms' orbitals, made orthogonal by Löwdin's method, and our own script averages over energy, so counts and shares are approximate.", "A shell's centre is the mean energy of the middle 80% of its filled states, over all its element's atoms, and its marks are the means around their 10% and 90% points. Its count includes its share of the bonds, so a formally empty shell has one too.", "Energies are from the Fermi level, and states are counted down to −12 eV, or −17 for Ba 5p. A shell may have gaps between its marks, so its centre is a mean and needn't be a level. Weight in a distant band can pull a mark far out, and the centre too.", "Densities of states are of both spins, and are converged to about 5%, except beside narrow peaks and in dips. Those at the Fermi level are averaged over about 0.1 eV, so beside a steep edge they take in its tail.", "The rest of the states lies in shells that aren't named, such as most elements' outer s, or in no orbital, as between the atoms. Most metals' empty p shells aren't projected on, so their neighbours' counts and shares take in part of that weight.", "The empty d shell of Ba is projected on for the shares, and not for the counts.", "The d shell of Ba is wide enough to take in part of the neighbours' states, so its weight at the Fermi level can be too high.", "These states are calculated without spin–orbit coupling, which would split Au 5d and Ba 5p."], "caution": "The crystal's structure or ground state is in some doubt; see the notes after the results.", "structure": {"cell": {"a": 9.299, "b": 17.779, "c": 7.798, "beta": 125.77}, "sites": [["Ba", "8f", 0.2284, 0.1857, 0.2431], ["Ba", "8f", 0.2347, 0.0532, 0.7327], ["Rh", "4e", 0, 0.0806, 0.25], ["Au", "4e", 0, 0.5725, 0.25]], "relaxed_in": "r²SCAN+rVV10", "starting_structure": "a calculated one from the Alexandria database"}, "values": {"filled_shells": {"Ba 5p": {"electrons_per_atom": 6.0, "centre_eV": -14.17, "lower_mark_eV": -14.5, "upper_mark_eV": -13.8}, "Rh 4d": {"electrons_per_atom": 9.1, "centre_eV": -1.91, "lower_mark_eV": -2.1, "upper_mark_eV": -1.7}, "Au 5d": {"electrons_per_atom": 9.8, "centre_eV": -4.85, "lower_mark_eV": -4.9, "upper_mark_eV": -4.8}}, "states_at_the_fermi_level_per_eV_per_atom": 0.55, "mean_states_per_eV_per_atom_in_ranges_from_the_fermi_level": {"−1.5 to 0 eV": 0.54, "−0.3 to 0 eV": 0.44, "0 to 0.3 eV": 0.72, "0 to 1.5 eV": 1.18}, "shares_at_the_fermi_level_percent": {"Ba 5d": 66, "Rh 4d": 3, "the rest": 30}, "states_at_the_fermi_level_per_eV_per_atom_of_its_element": {"Ba 5d": 0.55, "Rh 4d": 0.1, "Au 5d": 0.012}}, "ground_state": {"method": "r²SCAN+rVV10", "program": "our DFT code", "energy_above_hull_meV_per_atom": 32, "magnetic_order": "ferromagnetic", "kind_of_order_is_decided_in_this_method": false}, "notes_on_the_results": {"notes": ["Within 1.5 eV of the Fermi level the density of states, per eV and atom and averaged over about 0.1 eV, is highest (1.79) at +1.15 eV. Within 1.5 eV of the Fermi level it is lowest (0.21) at −1.20 eV.", "The remaining notes are on the crystal's structure and ground state.", "Started from a learned potential's guess instead, DFT relaxes the crystal into another form, with space group C2/c and 38.64 Å³ per atom, which is 17 meV per atom lower.", "Another structure of this formula, one from Alexandria in space group P2_1/c, lies 17 meV per atom below the crystal.", "The magnetic order is undecided, since no order with opposed spins was tried. DFT often gives a metal weak moments that the real one lacks, so this one's may not be real."]}, "run_times": {"this_property": ["Our DFT code, r²SCAN+rVV10 single point with density of states, 4 runs (12 atoms, 5×5×5 k-mesh, 10×10×10 k-mesh for the density of states, spin-polarised): 3.3 to 6.7 min each on 16 vCPUs, summing to 20 min.", "Of these, the runs added for the analysis of the shells (methods run: r²SCAN+rVV10) used 1.8 vCPU-hours.", "Of these, the runs added for the analysis of the Fermi level (methods run: r²SCAN+rVV10) used 3.5 vCPU-hours.", "A calculation may also rest on runs that weren't added for it."]}}